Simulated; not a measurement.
{"formula": "MgTiTeO6", "space_group": "P-31c", "property": "refractive index and optical absorption", "method": {"name": "r²SCAN by independent particles, moved to HSE06's gap, without excitons, local fields, phonons or spin–orbit coupling", "program": "dft", "known_error": "In our tests on 54 crystals with direct gaps over 1.2 eV, it missed the refractive index measured below the gap by 3% on average, while Abbe numbers were about a quarter too high, and absorption near the edge was often only half the measured."}, "notes": ["If p, d or f levels of Te form a band edge, spin–orbit coupling mixes them, which can brighten a weak or forbidden transition, though not one that parity forbids.", "The onsets share the error of HSE06's gap. In our tests on 35 oxides of early transition metals to which it gave over 4 eV, HSE06's gap was always wider than the measured one, mostly an edge of absorption, by 1.0 eV on average.", "The remaining notes are on the crystal's structure and ground state.", "In a wide-gap oxide of Ti, V, Nb, Ta, Mo or W, the gap in r²SCAN is typically 0 to 15% below the measured edge of absorption, by our tests."], "caution": "The crystal's structure or ground state is in some doubt; see the notes after the results.", "structure": {"cell": {"a": 5.071, "c": 9.041}, "sites": [["Mg", "2b", 0, 0, 0], ["Ti", "2c", "1/3", "2/3", 0.25], ["Te", "2d", "2/3", "1/3", 0.25], ["O", "12i", 0.0061, 0.3578, 0.6343]], "relaxed_in": "r²SCAN", "starting_structure": "a calculated one from the Alexandria database"}, "values": {"refractive_index_at_long_wavelengths": 2.01, "electronic_permittivity": 4.02, "refractive_index_at_589_nm": 2.06, "refractive_index_at_589_nm_by_polarisation": {"across c": 2.11, "along c": 1.93}, "birefringence_at_long_wavelengths": 0.164, "birefringence_at_589_nm": 0.179, "abbe_number": 28, "onset_of_direct_absorption_at_1_per_μm_eV": 4.53, "onset_above_band_gap_eV": 0.29, "onset_of_direct_absorption_at_10_per_μm_eV": 4.64, "direct_absorption_at_589_nm_per_μm": 0, "efficiency_of_an_ideal_solar_cell_0.5_μm_thick_by_direct_absorption_percent": 0.0}, "ground_state": {"method": "r²SCAN", "program": "dft", "energy_above_hull_meV_per_atom": 54, "magnetic_order": "none"}, "notes_on_the_results": {"notes": ["Every transition is moved up by 1.24 eV, which makes the least direct gap 4.29 eV, as in HSE06. The band gap in HSE06 is 4.23 eV, and without phonons nothing is absorbed between the two.", "The transition across r²SCAN's least direct gap, at Γ, is forbidden or nearly so: its Kane energy 2|p|²/m is under 0.01 eV. The first transition at that point whose mean Kane energy is 1 eV or more lies 0.86 eV higher.", "The polarisations' onsets lie close together: their spread, from where one reaches 1 per μm to where all do, is 0.07 eV.", "Up to 11 eV, the mean ε₂, smoothed, has peaks of 5.1 at 5.3 eV and 5.4 at 9.1 eV.", "The remaining notes are on the crystal's structure and ground state.", "The crystal lies 54 meV per atom above another structure of this formula, one from our own calculations in space group P4_2nm."]}, "run_times": {"this_property": ["HSE06 single point with band energies (18 atoms, 32 k-points, bands at 4 k-points): 25 s on 16 vCPUs (AMD EPYC).", "r²SCAN single point with independent-particle optics, 2 runs (18 atoms, 108 k-points): 13 s (1 k-point for the optics, 37 empty bands) and 9.3 min (58 empty bands) on 4 vCPUs (AMD EPYC).", "Together these used 45 vCPU-minutes."]}}